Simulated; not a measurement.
{"formula": "CrMoSe4", "space_group": "P-6m2", "property": "band gap", "method": {"name": "HSE06, without phonons or spin–orbit coupling", "program": "dft", "known_error": "In our tests HSE06 left no gap in two magnets that are measured to have one of about 1 eV or more."}, "notes": ["The calculation keeps the crystal's symmetry, so it could miss a gap that needs orbitals or charges to order, or atoms to pair.", "The remaining notes are on the crystal's structure and ground state.", "r²SCAN+rVV10 can give a metal moments that are too large, or that the real one lacks, and can choose the wrong order."], "caution": "The crystal's structure or ground state is in some doubt; see the notes after the results.", "structure": {"cell": {"a": 3.309, "c": 13.032}, "sites": [["Cr", "1a", 0, 0, 0], ["Mo", "1b", 0, 0, 0.5], ["Se", "2h", "1/3", "2/3", 0.1202], ["Se", "2i", "2/3", "1/3", 0.373]], "relaxed_in": "r²SCAN+rVV10", "starting_structure": "a calculated one, made by putting other elements into a structure from the Materials Project or the Crystallography Open Database and relaxing it with the learned potential PET-OMat"}, "values": {"band_gap_eV": 0.0}, "ground_state": {"method": "r²SCAN+rVV10", "program": "dft", "energy_above_hull_meV_per_atom": 79, "band_gap_eV": 0.0, "magnetic_order": "antiferromagnetic"}, "notes_on_the_results": {"notes": ["The valence and conduction bands overlap, by at least 0.14 eV.", "The remaining notes are on the crystal's structure and ground state.", "The crystal's relaxation moved far from the starting structure.", "The crystal's relaxation began in space group Amm2 with 6 atoms in the primitive cell, and ended within 0.03 Å of the higher symmetry of space group P-6m2.", "The ground state's bands, in r²SCAN+rVV10, touch or overlap only slightly, and that functional can close a real gap."]}, "run_times": {"this_property": ["HSE06 single point with band energies, 2 runs (24 atoms, 32 k-points, bands at 3 k-points, spin-polarised): 11 to 14 min each on 32 vCPUs.", "PBEsol+U single point, 6 runs (24 atoms, 8 k-points, spin-polarised): 15 to 36 s each on 4 vCPUs, summing to 2.3 min.", "PBEsol+U search for the lowest filling of the orbitals (24 atoms, 8 k-points, spin-polarised, light settings): 92 s on 16 vCPUs (AMD EPYC).", "Together these used 14 vCPU-hours."]}}